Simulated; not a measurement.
{"material": "amorphous SiO₂/largely crystalline HfO₂ with an oxide layer of 50% Nb and 50% Sc, at 10.9×10¹⁴ cations/cm²", "family": "thinner and thicker dipole layers between amorphous silica and largely crystalline hafnia", "design": {"dopant": "Nb", "codopant": "Sc", "share": 50, "cations": 12}, "added_cations_1e14_per_cm2": {"Nb": 5.44, "Sc": 5.44}, "method": "Learned potentials made this structure. NEP89 quenched the two films, and PET-MAD relaxed them, and then, with every mass set to 25 u, melted the middle of the stack at 5000 K, held it at 3200 K for 4.5 ps, cooled it to 1400 K in 9 ps and then to 100 K, and relaxed it. r²SCAN at 500 eV (PAW, Γ point, dipole correction) then relaxed it for up to 12 steps, towards 0.12 eV/Å. Atoms tagged 0 stayed where the potentials put them, and those tagged 2 moved as one body. The undoped stacks' and crystalline oxides' values were calculated beforehand in the DFT code, with the same PAW files. A threshold shift is the vacuum step of a blank, which is the same stack with a layer of HfO₂, less this stack's. The blank's layer has as many cations as this one. What HSE06 adds to the blank is taken from a blank with eight. No cell was tested for whether bonds still join the silica to the hafnia.", "check_against_measurements": "At this dose the method failed its check. With La, Al and Y, mean shifts from the blank were 0.37 V off, where predicting no shift gives 0.29, though the three came out in the measured order. From the stack with no layer, which wasn't the check's zero, they were 0.20 V off. The measured values were interpolated or scaled from other doses, and the other elements and quantities are unchecked at this one. No measured shift was compared for Nb. Measured with Sc alone, in other stacks: −0.05 V for a whole film of its oxide, with fixed charge taken out (Adachi et al., ECS Transactions 11(4), 157, 2007).", "limits": "There is no silicon channel, gate metal or fixed charge, and the layer was put at the interface by hand. The potentials have no explicit long-range electrostatics. PET-MAD's energies favour large dipoles more than r²SCAN's do, so it probably exaggerates differences between layers. The slab's free faces can set its gap. The melt's height is fixed by an assumed volume for each oxide, which the added thickness mostly repeats.", "note": "This is one small glass. Its step scatters from glass to glass by 0.6 to 1.2 V, depending on the layer, so only the mean of many is a prediction. A state's shares are as the DFT code divides it among the atoms, and another division would give other shares.", "zero_of_the_shifts": "The blank only adds HfO₂ to HfO₂, which should shift nothing, yet its vacuum step lies 0.41 ± 0.05 V from that of the stack with no layer, for an unknown cause. So the zero of these shifts is unsure by about that much, and those from the blank were mostly more negative than the measured ones. This layer's mean shift is negative from the blank and positive from the stack with no layer, so the calculation doesn't show which way it moves a threshold.", "threshold_shift_of_all_cells_V": {"mean": -0.199, "standard_error": 0.065, "cells": 128, "mean_from_the_stack_with_no_layer": 0.211}, "r2SCAN": {"vacuum_step_hafnia_less_silica_eV": -0.794, "slab_gap_eV": 3.379, "highest_filled_state_shares": {"Si": 0.0, "O": 0.91, "Hf": 0.02, "Nb": 0.0, "Sc": 0.06}, "lowest_empty_state_shares": {"Si": 0.0, "O": 0.32, "Hf": 0.06, "Nb": 0.61, "Sc": 0.01}, "threshold_shift_V": -1.029, "largest_force_left_eV_per_angstrom": 0.102, "dopants": {"Nb": {"effective_coordination_number": 5.0, "oxygen_bond_angstrom": 1.944, "share_of_its_oxygens_on_Si": 0.07, "share_of_its_oxygens_on_Hf": 0.44}, "Sc": {"effective_coordination_number": 5.14, "oxygen_bond_angstrom": 2.087, "share_of_its_oxygens_on_Si": 0.12, "share_of_its_oxygens_on_Hf": 0.48}}, "Si_O_Si_bridges": 46, "oxygens_on_one_Si": 4, "O_O_bonds": 0}, "structure_from_the_learned_potentials": {"cell_angstrom": [10.5, 10.5, 31.0], "elements": "Si Si Si O O O O O Si O O O O O O O O O Si O Si O O O Si O O O O O Si O Si O O Si Si O Si Si Si O O O Si O O O Si O O Si O Si Si O O O O O O O O Si O O O Si Si O Si Si Hf O O Hf Hf O Hf O O O O O O Hf O Hf O Hf Hf O O Hf Hf O O O O Hf O O Hf O O O O Hf Hf Hf O Hf O O O O O Hf O O O O O Hf O Hf Hf O Hf O O O Hf O Hf O O O O O Hf O O O O Nb O O O O O O O Sc Sc O O O O Sc O Nb O O O O Nb Sc O O O O Sc Nb O Nb Nb O O Sc", "tags": "101000110010010110110100101010110101100011110110011011010001100101011000122122212221121222221212122211121121112211112121112121221111222221211121111111111111111111111111111111111111", "positions_angstrom": [[3.515, 6.137, 12.166], [5.356, 6.507, 6.103], [5.5, 1.725, 9.479], [4.18, 5.397, 5.942], [1.628, 4.806, 5.87], [1.114, 8.47, 8.037], [4.606, 2.763, 10.374], [7.827, 3.575, 11.832], [8.049, 5.33, 6.314], [6.78, 2.412, 8.767], [3.073, 9.8, 11.178], [6.089, 2.103, 6.251], [2.906, 4.525, 8.166], [5.761, 3.386, 13.903], [0.042, 10.028, 6.238], [10.123, 3.808, 21.594], [9.93, 7.094, 13.996], [6.75, 5.894, 5.509], [2.803, 5.635, 9.35], [7.874, 5.507, 16.438], [1.043, 8.726, 6.444], [5.158, 8.29, 10.114], [2.514, 9.02, 5.885], [9.442, 9.755, 8.571], [0.651, 1.717, 9.767], [4.476, 9.098, 7.789], [4.073, 7.609, 12.372], [7.927, 3.803, 6.823], [5.344, 9.809, 12.402], [8.487, 1.21, 7.02], [9.132, 3.961, 10.943], [2.215, 2.133, 9.947], [0.017, 8.71, 9.194], [10.087, 4.849, 11.945], [3.513, 2.834, 6.229], [3.155, 2.747, 11.135], [1.461, 9.748, 11.451], [0.571, 7.324, 5.784], [4.574, 1.642, 6.602], [4.758, 7.742, 8.623], [7.212, 2.939, 13.202], [0.61, 0.508, 10.855], [6.24, 0.639, 10.472], [7.031, 1.379, 12.922], [0.358, 5.767, 6.223], [10.014, 2.747, 10.321], [0.89, 8.588, 10.522], [5.62, 6.753, 7.685], [9.351, 6.058, 8.749], [1.326, 5.583, 10.038], [8.75, 4.92, 9.726], [4.083, 9.208, 6.208], [3.796, 5.486, 10.685], [1.135, 5.125, 11.602], [9.804, 0.37, 7.442], [9.555, 7.433, 9.497], [4.896, 7.964, 5.484], [0.142, 5.61, 7.844], [4.504, 1.344, 8.207], [7.893, 9.54, 12.336], [3.708, 2.375, 12.654], [0.369, 1.413, 8.147], [4.37, 0.25, 5.784], [4.12, 3.541, 13.717], [9.456, 5.36, 5.488], [1.9, 6.268, 12.467], [3.315, 7.041, 8.789], [4.418, 8.905, 11.46], [6.717, 0.074, 11.98], [8.207, 6.273, 7.635], [3.06, 4.377, 6.543], [7.349, 2.369, 7.231], [4.278, 1.937, 18.073], [9.996, 5.21, 25.46], [6.5, 8.017, 25.516], [8.399, 10.095, 21.393], [1.25, 9.168, 25.085], [9.998, 10.46, 25.461], [8.247, 3.918, 25.089], [2.929, 9.138, 21.143], [1.248, 7.698, 23.694], [1.246, 5.174, 23.502], [2.997, 5.21, 25.456], [2.972, 7.583, 18.06], [4.119, 5.157, 13.294], [2.998, 1.335, 23.986], [0.041, 5.266, 19.401], [8.25, 9.167, 25.089], [6.495, 2.768, 25.516], [6.497, 1.331, 23.991], [1.247, 3.918, 25.084], [8.246, 2.447, 23.703], [6.406, 1.108, 21.908], [2.999, 6.584, 23.986], [4.504, 4.686, 21.23], [4.756, 10.424, 23.503], [2.508, 4.96, 17.187], [2.999, 8.02, 25.511], [4.753, 5.175, 23.504], [4.748, 3.918, 25.086], [2.677, 3.944, 20.925], [8.21, 8.732, 19.742], [1.373, 10.434, 21.408], [8.249, 7.697, 23.7], [10.02, 7.607, 17.99], [8.238, 1.074, 20.069], [8.247, 5.171, 23.506], [9.89, 2.322, 20.254], [3.35, 7.499, 20.055], [1.399, 3.513, 16.125], [4.75, 7.699, 23.698], [9.996, 1.332, 23.989], [1.396, 7.016, 20.034], [6.391, 3.863, 21.666], [2.428, 2.205, 17.614], [6.741, 6.511, 21.791], [8.247, 10.422, 23.506], [8.216, 4.968, 21.429], [6.497, 5.208, 25.463], [10.015, 1.021, 21.923], [5.143, 0.894, 19.681], [3.079, 6.292, 21.813], [1.246, 10.424, 23.502], [9.855, 7.385, 20.004], [10.001, 8.02, 25.512], [4.769, 10.277, 21.318], [4.752, 9.168, 25.087], [1.246, 2.447, 23.695], [1.18, 5.168, 21.263], [0.533, 1.681, 15.97], [4.358, 0.006, 17.234], [9.862, 6.367, 21.844], [6.499, 6.582, 23.99], [4.748, 2.449, 23.697], [9.997, 6.583, 23.988], [6.498, 10.458, 25.465], [2.999, 10.461, 25.455], [9.461, 0.11, 17.824], [2.996, 2.77, 25.51], [10.014, 9.235, 15.412], [6.555, 2.346, 20.316], [3.086, 1.013, 21.884], [9.998, 2.77, 25.514], [8.108, 6.17, 19.739], [10.424, 4.95, 16.683], [0.578, 0.969, 17.674], [5.378, 2.621, 16.586], [0.96, 1.02, 19.793], [4.592, 7.683, 15.925], [1.721, 7.047, 15.71], [7.748, 3.146, 17.384], [10.239, 9.085, 21.168], [7.461, 8.796, 15.83], [8.567, 8.908, 17.52], [8.291, 8.429, 13.995], [5.423, 5.28, 16.171], [8.205, 3.574, 19.904], [10.322, 2.77, 18.337], [0.652, 4.171, 14.411], [9.605, 5.197, 14.778], [1.733, 9.909, 17.693], [6.552, 7.596, 20.133], [4.988, 3.385, 19.499], [7.052, 6.889, 14.307], [3.261, 3.654, 15.059], [2.055, 3.81, 11.726], [0.857, 8.389, 14.597], [3.506, 5.811, 15.768], [6.586, 9.069, 21.55], [6.762, 7.606, 17.978], [2.494, 9.467, 15.149], [4.954, 6.192, 19.958], [1.174, 6.353, 17.781], [6.748, 3.814, 16.055], [8.079, 3.513, 14.477], [3.245, 9.132, 16.797], [6.431, 7.103, 16.095], [1.064, 9.384, 12.952], [4.996, 8.716, 19.802], [9.011, 4.599, 18.135]]}, "structure_after_r2SCAN": {"cell_angstrom": [10.5, 10.5, 31.0], "elements": "Si Si Si O O O O O Si O O O O O O O O O Si O Si O O O Si O O O O O Si O Si O O Si Si O Si Si Si O O O Si O O O Si O O Si O Si Si O O O O O O O O Si O O O Si Si O Si Si Hf O O Hf Hf O Hf O O O O O O Hf O Hf O Hf Hf O O Hf Hf O O O O Hf O O Hf O O O O Hf Hf Hf O Hf O O O O O Hf O O O O O Hf O Hf Hf O Hf O O O Hf O Hf O O O O O Hf O O O O Nb O O O O O O O Sc Sc O O O O Sc O Nb O O O O Nb Sc O O O O Sc Nb O Nb Nb O O Sc", "tags": "101000110010010110110100101010110101100011110110011011010001100101011000122122212221121222221212122211121121112211112121112121221111222221211121111111111111111111111111111111111111", "positions_angstrom": [[3.695, 6.01, 12.137], [5.356, 6.507, 6.103], [5.531, 1.666, 9.451], [4.18, 5.397, 5.942], [1.628, 4.806, 5.87], [1.114, 8.47, 8.037], [4.703, 2.712, 10.383], [7.963, 3.444, 11.714], [8.049, 5.33, 6.314], [6.78, 2.412, 8.767], [3.148, 9.694, 11.186], [6.089, 2.103, 6.251], [2.906, 4.525, 8.166], [5.984, 3.147, 13.65], [0.042, 10.028, 6.238], [10.792, 3.552, 21.198], [10.302, 6.929, 13.85], [6.75, 5.894, 5.509], [2.845, 5.626, 9.35], [8.392, 5.236, 16.091], [1.043, 8.726, 6.444], [5.215, 8.237, 10.099], [2.514, 9.02, 5.885], [9.442, 9.755, 8.571], [0.754, 1.677, 9.739], [4.476, 9.098, 7.789], [4.218, 7.494, 12.362], [7.927, 3.803, 6.823], [5.482, 9.716, 12.36], [8.487, 1.21, 7.02], [9.264, 3.924, 10.909], [2.335, 2.025, 9.877], [0.017, 8.71, 9.194], [10.21, 4.784, 11.966], [3.513, 2.834, 6.229], [3.236, 2.641, 11.09], [1.531, 9.709, 11.439], [0.571, 7.324, 5.784], [4.574, 1.642, 6.602], [4.758, 7.742, 8.623], [7.424, 2.68, 13.035], [0.7, 0.487, 10.845], [6.255, 0.494, 10.33], [7.333, 1.126, 12.7], [0.358, 5.767, 6.223], [10.179, 2.763, 10.275], [0.903, 8.575, 10.512], [5.62, 6.753, 7.685], [9.351, 6.058, 8.749], [1.377, 5.601, 10.058], [8.823, 4.918, 9.748], [4.083, 9.208, 6.208], [3.892, 5.438, 10.617], [1.264, 5.059, 11.594], [9.804, 0.37, 7.442], [9.55, 7.435, 9.498], [4.896, 7.964, 5.484], [0.142, 5.61, 7.844], [4.504, 1.344, 8.207], [7.994, 9.256, 11.899], [3.743, 2.221, 12.601], [0.369, 1.413, 8.147], [4.37, 0.25, 5.784], [4.355, 3.356, 13.597], [9.456, 5.36, 5.488], [2.082, 6.141, 12.489], [3.315, 7.041, 8.789], [4.5, 8.817, 11.469], [6.852, -0.126, 11.766], [8.207, 6.273, 7.635], [3.06, 4.377, 6.543], [7.349, 2.369, 7.231], [4.796, 1.597, 17.766], [10.639, 4.985, 25.066], [7.142, 7.792, 25.121], [8.996, 9.927, 21.001], [1.893, 8.943, 24.69], [10.641, 10.235, 25.067], [8.89, 3.692, 24.695], [3.529, 8.914, 20.694], [1.891, 7.473, 23.3], [1.889, 4.949, 23.108], [3.64, 4.985, 25.062], [3.681, 7.145, 17.618], [4.358, 4.965, 13.154], [3.641, 1.109, 23.592], [0.582, 5.055, 19.09], [8.893, 8.942, 24.695], [7.138, 2.542, 25.122], [7.14, 1.106, 23.597], [1.89, 3.693, 24.69], [8.888, 2.221, 23.308], [7.061, 0.891, 21.488], [3.642, 6.359, 23.592], [5.119, 4.441, 20.837], [5.399, 10.198, 23.109], [2.903, 4.615, 17.122], [3.642, 7.795, 25.117], [5.396, 4.949, 23.11], [5.391, 3.693, 24.692], [3.286, 3.7, 20.577], [8.798, 8.522, 19.404], [1.996, 10.207, 21.02], [8.892, 7.472, 23.306], [10.522, 7.352, 17.703], [8.873, 0.88, 19.664], [8.89, 4.946, 23.112], [10.548, 2.098, 19.789], [3.965, 7.24, 19.641], [1.714, 3.222, 16.057], [5.393, 7.473, 23.304], [10.639, 1.107, 23.594], [1.99, 6.813, 19.635], [7.012, 3.643, 21.233], [2.949, 1.809, 17.347], [7.366, 6.288, 21.429], [8.89, 10.197, 23.112], [8.864, 4.728, 21.065], [7.14, 4.983, 25.069], [10.652, 0.83, 21.511], [5.798, 0.61, 19.287], [3.712, 6.069, 21.404], [1.889, 10.198, 23.108], [10.442, 7.199, 19.697], [10.644, 7.794, 25.118], [5.386, 10.037, 20.932], [5.394, 8.943, 24.692], [1.889, 2.222, 23.301], [1.799, 4.93, 20.891], [1.17, 1.262, 15.638], [4.93, -0.309, 16.845], [10.485, 6.134, 21.482], [7.142, 6.356, 23.596], [5.391, 2.223, 23.302], [10.64, 6.358, 23.594], [7.141, 10.233, 25.071], [3.642, 10.235, 25.06], [10.027, -0.119, 17.601], [3.639, 2.545, 25.116], [10.788, 8.948, 15.576], [7.188, 2.141, 19.871], [3.72, 0.78, 21.479], [10.641, 2.544, 25.119], [8.691, 5.947, 19.382], [10.883, 4.841, 16.428], [1.24, 0.477, 17.281], [5.829, 2.237, 16.212], [1.562, 0.73, 19.364], [5.214, 7.398, 15.556], [2.271, 6.743, 15.451], [8.043, 2.974, 17.348], [10.844, 8.883, 20.827], [8.115, 8.417, 15.336], [9.187, 8.687, 17.106], [8.569, 7.994, 13.416], [5.932, 5.002, 16.053], [8.878, 3.351, 19.584], [10.94, 2.582, 17.836], [0.919, 3.757, 14.283], [9.983, 4.949, 14.557], [2.366, 9.426, 17.394], [7.169, 7.376, 19.798], [5.531, 3.106, 19.12], [7.478, 6.461, 13.896], [3.624, 3.489, 15.001], [2.16, 3.737, 11.614], [1.316, 8.101, 14.436], [3.992, 5.53, 15.803], [7.189, 8.844, 21.195], [7.376, 7.392, 17.587], [3.076, 9.129, 14.758], [5.595, 5.943, 19.577], [1.678, 6.143, 17.517], [7.14, 3.503, 15.89], [8.354, 3.142, 14.307], [3.896, 8.779, 16.363], [7.037, 6.794, 15.768], [1.132, 9.344, 12.932], [5.603, 8.464, 19.428], [9.511, 4.456, 17.849]]}, "run_times": ["melt and quench of 2 cells with the learned potential PET-MAD, 64 runs (180 atoms): 2,268 to 5,567 s each on 4 vCPUs (AMD EPYC, Intel Xeon).", "r²SCAN relaxation, 128 runs (180 atoms): 93 to 1,139 s each on 16 vCPUs (AMD EPYC, Intel Xeon).", "HSE06 single point, 4 runs (180 atoms): 490 to 1,133 s each on 16 vCPUs (AMD EPYC, Intel Xeon)."]}